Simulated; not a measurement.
{"material": "CuAu", "space_group": "Imma (74)", "method": "Plane-wave PAW DFT, on a perfect, fully ordered crystal, which may really be disordered, or stable only at another pressure or temperature. The main method, r²SCAN, relaxed it at 0 K within its space group, and searched its primitive cell for a lower electronic or magnetic state. Its Fermi surface is in r²SCAN, PBEsol, LAK (the meta-GGA of Lebeda, Aschebrock and Kümmel), HSE06 and r²SCAN with spin–orbit coupling, all from that structure and any moments, with no further search. Spin–orbit coupling is left out unless it's named. The interpolated bands were cut into sheets at a row of energies, for a thermal mean at 295 K, and Chambers's formula was summed over the electrons' semiclassical orbits on them, without magnetic breakdown. Except in any section on phonons, the scattering isn't calculated. Every state is assumed to have either the same mean free path λ or the same relaxation time, whose size then cancels from the weak-field Hall coefficient.", "definitions": "The Hall tensor R is that of E = (R B) × J, and is negative for electrons. Its mean is a third of its trace. The Hall density is 1/|eR|, from that mean, and counts the carriers only for a single round pocket. ρλ is the resistivity times an equal path, and its mean is that of the mean conductivity. The Hall mobility is the size of the mean R over the mean resistivity, so in an anisotropic metal it mixes directions. It's left out where the anisotropy is extreme, or puts it above the mobility for every choice of axes. The ballistic conductance is per area of the named plane. x lies along a, y in the plane of a and b, and z at right angles to both.", "lab_check": "Our Hall coefficients missed their lab check, which was fixed beforehand for equal paths. In 15 nonmagnetic compounds at room temperature, two of them silicides and none an aluminide, the main method's differed from the measured ones by a median 59%, with one sign wrong, and 5 of 14 elements' signs were wrong too. For equal times the compounds' differed by 57%, with no sign wrong. With the phonons' own scattering they differed by 39%, with no sign wrong, in the 14 that gave a value. Most of the measurements are of films or were read off figures, and three doubtful ones were left out. Other studies of three of our worst misses, which we looked for only afterwards, differ from those used by up to tenfold and lie nearer to ours, so these figures may overstate our errors up to twofold.", "no_result_at_295_K": {"r²SCAN": "It ran out of memory.", "PBEsol": "It ran out of memory.", "LAK": "It ran out of memory.", "HSE06": "It ran out of memory.", "r²SCAN with spin–orbit coupling": "It ran out of memory."}, "at_0_K": {"Hall_coefficient_1e-10_m3_C": {"r²SCAN": {"equal_mean_free_paths": {"field along a": -0.74, "field along b": -2.59, "field along c": -0.051, "mean": -1.13}, "equal_relaxation_times": {"field along a": -0.482, "field along b": -1.79, "field along c": -0.379, "mean": -0.885}}, "PBEsol": {"equal_mean_free_paths": {"field along a": -0.821, "field along b": -2.55, "field along c": 0.0, "mean": -1.12}, "equal_relaxation_times": {"field along a": -0.227, "field along b": -1.74, "field along c": -0.296, "mean": -0.755}}, "LAK": {"equal_mean_free_paths": {"field along a": -0.283, "field along b": -2.04, "field along c": -0.216, "mean": -0.847}, "equal_relaxation_times": {"field along a": -0.357, "field along b": -1.62, "field along c": -0.45, "mean": -0.809}}, "HSE06": {"equal_mean_free_paths": {"field along a": 0.287, "field along b": -1.18, "field along c": -0.284, "mean": -0.391}, "equal_relaxation_times": {"field along a": -0.491, "field along b": -1.31, "field along c": -0.412, "mean": -0.74}}, "r²SCAN with spin–orbit coupling": "It ran out of memory."}, "largest_change_of_a_component_with_finer_meshes_and_sheets_in_r²SCAN": {"equal_mean_free_paths": {"1e-10_m3_C": 0.02, "percent_of_the_largest_component": 0.8}, "equal_relaxation_times": {"1e-10_m3_C": 0.008, "percent_of_the_largest_component": 0.5}}}, "with_the_phonons'_scattering": "Its phonons weren't calculated, so its stability is unchecked too.", "structure_in_r²SCAN": {"conventional_cell": {"lengths_A": [3.5953, 4.0081, 40.3647], "angles_deg": [90.0, 90.0, 90.0]}, "primitive_vectors_A": [[-1.7976, 2.004, 20.1823], [1.7976, -2.004, 20.1823], [1.7976, 2.004, -20.1823]], "fractional_sites": [["Cu", 0.2749, 0.0249, 0.25], ["Cu", 0.7251, 0.9751, 0.75], ["Cu", 0.3747, 0.1247, 0.25], ["Cu", 0.6253, 0.8753, 0.75], ["Cu", 0.4766, 0.2266, 0.25], ["Cu", 0.5234, 0.7734, 0.75], ["Cu", 0.0753, 0.8253, 0.25], ["Cu", 0.9247, 0.1747, 0.75], ["Cu", 0.1751, 0.9251, 0.25], ["Cu", 0.8249, 0.0749, 0.75], ["Au", 0.5755, 0.3255, 0.25], ["Au", 0.4245, 0.6745, 0.75], ["Au", 0.6753, 0.4253, 0.25], ["Au", 0.3247, 0.5747, 0.75], ["Au", 0.775, 0.525, 0.25], ["Au", 0.225, 0.475, 0.75], ["Au", 0.8747, 0.6247, 0.25], ["Au", 0.1253, 0.3753, 0.75], ["Au", 0.9736, 0.7236, 0.25], ["Au", 0.0264, 0.2764, 0.75]]}, "run_times": ["relaxation of the crystal, with no result as it ran out of memory: 4 s on 32 vCPUs (AMD EPYC).", "relaxation of the crystal, with no result as it ran out of memory: 666 s on one H100.", "relaxation of the crystal, with no result as it ran out of memory: 6 s on 60 vCPUs (Intel Xeon).", "r²SCAN relaxation of the crystal, with a search for lower electronic states, in the DFT code (20 atoms): 419 s on 32 vCPUs (AMD EPYC).", "r²SCAN Fermi sheets at 295 K, with their orbits in a magnetic field, in the DFT code, in which at least one calculation stopped for want of memory, 2 runs: 300 to 644 s each on 16 vCPUs (AMD EPYC, Intel Xeon).", "r²SCAN Fermi sheets at 295 K, with their orbits in a magnetic field, in the DFT code, in which at least one calculation stopped for want of memory, 2 runs: 764 to 1,208 s each on 32 vCPUs (AMD EPYC, Intel Xeon).", "r²SCAN Fermi sheets at 0 K, with their orbits in a magnetic field, in the DFT code, in which at least one calculation stopped for want of memory, 2 runs: 55 to 893 s each on 16 vCPUs (AMD EPYC, Intel Xeon).", "r²SCAN Fermi sheets at 0 K, with their orbits in a magnetic field, in the DFT code, in which at least one calculation stopped for want of memory, 2 runs: 653 to 1,003 s each on 32 vCPUs (Intel Xeon).", "r²SCAN Fermi sheets at 0 K, with their orbits in a magnetic field, in the DFT code, 2 runs (20 atoms): 792 to 1,106 s each on 32 vCPUs (AMD EPYC).", "PBEsol Fermi sheets at 295 K, with their orbits in a magnetic field, in the DFT code, in which at least one calculation stopped for want of memory, 2 runs: 199 to 207 s each on 16 vCPUs (AMD EPYC).", "PBEsol Fermi sheets at 295 K, with their orbits in a magnetic field, in the DFT code, in which at least one calculation stopped for want of memory, 2 runs: 1,009 to 2,348 s each on 32 vCPUs (Intel Xeon).", "PBEsol Fermi sheets at 0 K, with their orbits in a magnetic field, in the DFT code, in which at least one calculation stopped for want of memory: 490 s on 16 vCPUs (AMD EPYC).", "PBEsol Fermi sheets at 0 K, with their orbits in a magnetic field, in the DFT code, in which at least one calculation stopped for want of memory: 542 s on 32 vCPUs (AMD EPYC).", "PBEsol Fermi sheets at 0 K, with their orbits in a magnetic field, in the DFT code (20 atoms): 694 s on 32 vCPUs (AMD EPYC).", "LAK Fermi sheets at 295 K, with their orbits in a magnetic field, in the DFT code, in which at least one calculation stopped for want of memory, 2 runs: 619 to 1,599 s each on 16 vCPUs (AMD EPYC, Intel Xeon).", "LAK Fermi sheets at 295 K, with their orbits in a magnetic field, in the DFT code, in which at least one calculation stopped for want of memory, 2 runs: 2,199 to 2,323 s each on 32 vCPUs (Intel Xeon).", "LAK Fermi sheets at 0 K, with their orbits in a magnetic field, in the DFT code, in which at least one calculation stopped for want of memory: 628 s on 16 vCPUs (Intel Xeon).", "LAK Fermi sheets at 0 K, with their orbits in a magnetic field, in the DFT code, in which at least one calculation stopped for want of memory: 1,426 s on 32 vCPUs (AMD EPYC).", "LAK Fermi sheets at 0 K, with their orbits in a magnetic field, in the DFT code (20 atoms): 735 s on 32 vCPUs (AMD EPYC).", "HSE06 Fermi sheets at 295 K, with their orbits in a magnetic field, in the DFT code, in which at least one calculation stopped for want of memory, 2 runs: 156 to 549 s each on 16 vCPUs (AMD EPYC, Intel Xeon).", "HSE06 Fermi sheets at 295 K, with their orbits in a magnetic field, in the DFT code, in which at least one calculation stopped for want of memory, 2 runs: 761 to 2,542 s each on 32 vCPUs (AMD EPYC, Intel Xeon).", "HSE06 Fermi sheets at 0 K, with their orbits in a magnetic field, in the DFT code, in which at least one calculation stopped for want of memory: 311 s on 16 vCPUs (Intel Xeon).", "HSE06 Fermi sheets at 0 K, with their orbits in a magnetic field, in the DFT code, in which at least one calculation stopped for want of memory: 6,254 s on 32 vCPUs (Intel Xeon).", "HSE06 Fermi sheets at 0 K, with their orbits in a magnetic field, in the DFT code (20 atoms): 1,266 s on 32 vCPUs (AMD EPYC).", "r²SCAN with spin–orbit coupling Fermi sheets at 295 K, with their orbits in a magnetic field, in the DFT code, in which at least one calculation stopped for want of memory, 2 runs: 5 to 12 s each on 16 vCPUs (Intel Xeon).", "r²SCAN with spin–orbit coupling Fermi sheets at 295 K, with their orbits in a magnetic field, in the DFT code, in which at least one calculation stopped for want of memory, 2 runs: 200 to 707 s each on 32 vCPUs (Intel Xeon).", "r²SCAN with spin–orbit coupling Fermi sheets at 0 K, with their orbits in a magnetic field, in the DFT code, in which at least one calculation stopped for want of memory: 10 s on 16 vCPUs (Intel Xeon).", "r²SCAN with spin–orbit coupling Fermi sheets at 0 K, with their orbits in a magnetic field, in the DFT code, in which at least one calculation stopped for want of memory, 2 runs: 134 to 793 s each on 32 vCPUs (AMD EPYC, Intel Xeon)."]}